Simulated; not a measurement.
{"formula": "K3AuSe2", "space_group": "R-3c", "property": "Seebeck coefficient against doping and temperature", "of": {"carriers": "holes"}, "method": {"name": "Boltzmann equation at a constant relaxation time, on r²SCAN's bands with spin–orbit coupling and without rVV10", "program": "The DFT code and BoltzTraP2 26.3.1", "known_error": "In our only tests with gaps over 1 eV in r²SCAN, on three oxides and TiCoSb, whose gaps reach 2.2 eV, it fell short of all 14 measured coefficients, typically by a third."}, "notes": ["BoltzTraP2 interpolated the bands from 118 k-points that symmetry leaves distinct, and misses further points near the edges by about 2 meV.", "Each mass is that of one parabolic band with as many holes and the same conductivity or Seebeck coefficient.", "The values without an axis are for grains of all orientations side by side.", "While one sign of carrier conducts, the coefficient depends on how the relaxation time changes with energy, and not on its length. The second set of values has scattering in proportion to the density of states, which in doped crystals missed measurements by more, nearly always falling short, and sometimes had the wrong sign.", "Doping only moves the Fermi level in the static crystal's bands, which is crude at 10²¹ per cm³. Phonon drag and polarons are left out, and whether the crystal can be so doped or so heated isn't calculated.", "The remaining notes are on the crystal's structure and ground state.", "The gap in r²SCAN+rVV10 is typically 20 to 30% too narrow, by our tests.", "With spin–orbit coupling a gap in r²SCAN+rVV10 is usually too narrow, so it needn't be nearer the real one than the gap without."], "caution": "Some of these results are doubtful; see the notes after them.", "structure": {"cell": {"a": 8.836, "c": 18.083}, "sites": [["K", "18e", 0.2908, 0, 0.25], ["Au", "6b", 0, 0, 0], ["Se", "12c", 0, 0, 0.1344]], "relaxed_in": "r²SCAN+rVV10", "starting_structure": "a measured one from the Crystallography Open Database"}, "values": {"net_doping_per_cm3": [1e+18, 1e+19, 1e+20, 1e+21], "seebeck_coefficient_microvolt_per_K": {"300 K": [727, 529, 330, 131], "600 K": [775, 577, 378, 178], "900 K": [800, 602, 403, 202]}, "seebeck_coefficient_with_scattering_by_density_of_states_microvolt_per_K": {"300 K": [711, 513, 315, 122], "600 K": [789, 591, 393, 200], "900 K": [826, 628, 430, 233]}, "seebeck_coefficient_by_axis_microvolt_per_K": {"a": {"300 K": [730, 531, 333, 136], "600 K": [792, 593, 395, 198], "900 K": [819, 621, 422, 223]}, "c": {"300 K": [727, 528, 330, 130], "600 K": [770, 572, 373, 172], "900 K": [793, 595, 396, 195]}}, "conductivity_over_relaxation_time_1e18_per_ohm_m_s": {"300 K": [0.0055, 0.054, 0.54, 4.4], "600 K": [0.0033, 0.033, 0.32, 2.9], "900 K": [0.0024, 0.024, 0.24, 2.2]}, "conductivity_over_relaxation_time_by_axis_1e18_per_ohm_m_s": {"a": {"300 K": [0.0018, 0.018, 0.18, 1.5], "600 K": [0.0012, 0.012, 0.12, 1.1], "900 K": [0.00096, 0.0096, 0.096, 0.9]}, "c": {"300 K": [0.013, 0.13, 1.2, 10], "600 K": [0.0075, 0.075, 0.74, 6.5], "900 K": [0.0054, 0.054, 0.53, 4.8]}}, "fermi_level_below_the_valence_band_top_eV": {"300 K": [-0.18, -0.12, -0.06, 0.01], "600 K": [-0.4, -0.28, -0.16, -0.03], "900 K": [-0.63, -0.45, -0.27, -0.08]}, "conductivity_mass_in_electron_masses": {"300 K": [5.2, 5.2, 5.3, 6.4], "600 K": [8.6, 8.6, 8.7, 9.8], "900 K": [12, 12, 12, 13]}, "seebeck_mass_in_electron_masses": {"300 K": [6.1, 6.1, 6.0, 5.1], "600 K": [4.4, 4.4, 4.4, 4.0], "900 K": [3.6, 3.6, 3.5, 3.3]}, "highest_power_factor_over_relaxation_time_1e10_W_per_m_K2_s": {"300 K": 9.0, "600 K": 9.2, "900 K": 9.0}, "doping_at_that_power_factor_per_cm3": {"300 K": 5e+20, "600 K": 8e+20, "900 K": 1e+21}, "seebeck_coefficient_at_that_power_factor_microvolt_per_K": {"300 K": 194, "600 K": 195, "900 K": 202}, "gap_of_these_bands_eV": 2.47}, "ground_state": {"method": "r²SCAN+rVV10", "program": "dft", "energy_above_hull_meV_per_atom": 0, "magnetic_order": "none"}, "notes_on_the_results": {"notes": ["The holes are so heavy that they may hop rather than move in bands, which the calculation assumes.", "The bands have a gap of 2.47 eV, against a gap of 2.59 eV without spin–orbit coupling.", "Within 0.3 eV of their top, the valence bands have maxima at the zone-boundary point k = (0, 0.5, 1) (one valley). Here k is in the reciprocal axes of the conventional cell. Valleys with a barrier of under 15 meV between them count as one.", "The highest power factor is sought among the dopings of 10¹⁷ to 10²¹ per cm³ that give the coefficient the carriers' own sign, and leave the Fermi level within 0.5 eV of the gap. At 900 K it is still rising at one of those limits."]}, "run_times": {"this_property": ["r²SCAN single point, 2 runs (12 atoms): 9 s (3×3×3 k-mesh) and 13 s (98 k-points) on 4 vCPUs (AMD EPYC).", "r²SCAN single point with band energies, 2 runs (12 atoms, 3×3×3 k-mesh): 13 s (bands at 19 k-points) and 18 s (bands at 43 k-points) on 4 vCPUs (AMD EPYC).", "r²SCAN+SOC single point with band energies, 3 runs (12 atoms, 3×3×3 k-mesh): from 26 s (bands at 16 k-points) to 59 s (bands at 99 k-points) on 16 vCPUs (Intel Xeon), summing to 2.0 min.", "BoltzTraP2, band interpolation and Boltzmann transport (12 atoms, 11 bands, 118 irreducible k-points): 4 s on 4 vCPUs (AMD EPYC).", "BoltzTraP2, band interpolation and search for valleys (12 atoms, 11 bands, 118 irreducible k-points): 2 s on 4 vCPUs (AMD EPYC).", "Together these used 35 vCPU-minutes."]}}